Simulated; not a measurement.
{"formula": "C10H18CoN2O8", "space_group": "P2_1/c", "property": "magnetic ground state among collinear orders", "method": {"name": "r²SCAN+rVV10", "program": "dft", "known_error": "On insulators without a U in our tests, it told rightly whether a magnet has a net moment or is an antiferromagnet in 124 of 135, missed measured ordered moments by 0.4 μB on average, and gave an order to 9 of 22 that really have none. Its competing phases and elements may have used any of our builds. Put on one zero, their energies agreed within 0.13 meV per atom in nine of ten, but about one magnetic run in fifty ended in another state."}, "notes": ["The moments are spins alone, and a site's is that within a sphere whose radius is about 0.4 of its atom's shortest bond.", "Without a U, the gap in r²SCAN+rVV10 of a compound with moments on an open d shell can be several times too narrow."], "caution": "Some of these results are doubtful; see the notes after them.", "structure": {"cell": {"a": 8.293, "b": 11.827, "c": 7.879, "beta": 115.02}, "sites": [["N", "4e", 0.4243, 0.2163, 0.0242], ["H", "4e", 0.1181, 0.707, 0.5518], ["H", "4e", 0.1244, 0.6602, 0.7438], ["H", "4e", 0.1573, 0.2407, -0.065], ["H", "4e", 0.3249, 0.1244, 0.4153], ["H", "4e", 0.3128, 0.6835, 0.29], ["H", "4e", 0.3751, 0.6272, 0.5168], ["H", "4e", 0.4547, 0.5627, 0.3634], ["H", "4e", 0.47, 0.6613, 0.0904], ["H", "4e", 0.5285, 0.123, 0.6256], ["Co", "2a", 0, 0, 0], ["C", "4e", 0.007, 0.0354, 0.3823], ["C", "4e", 0.0352, 0.578, 0.9662], ["C", "4e", 0.2632, 0.177, -0.0103], ["C", "4e", 0.4205, 0.6428, 0.4075], ["C", "4e", 0.4526, 0.1657, 0.4923], ["O", "4e", 0.0168, 0.0808, 0.2437], ["O", "4e", 0.079, 0.6722, 0.9261], ["O", "4e", 0.1468, 0.6396, 0.6335], ["O", "4e", 0.233, 0.0767, 0.0146]], "relaxed_in": "r²SCAN+rVV10", "starting_structure": "a measured one from the Crystallography Open Database"}, "values": {"magnetic_order": "ferromagnetic", "kind_of_order_is_decided_in_this_method": false, "net_moment_μB_per_formula_unit": 3.0, "magnetisation_T": 0.1, "site_moments_μB": {"Co": 2.59}, "list_of_orders": [{"order": "spins opposed in all of the Co–Co pairs at 7.11 Å and none at 8.29 Å", "energy_meV_per_magnetic_atom": -0.1}, {"order": "spins opposed in all of the Co–Co pairs at 7.11 Å and all at 8.29 Å", "energy_meV_per_magnetic_atom": -0.1}, {"order": "spins opposed in none of the Co–Co pairs at 7.11 Å and all at 8.29 Å", "energy_meV_per_magnetic_atom": 0.0}, {"order": "parallel spins", "energy_meV_per_magnetic_atom": 0}]}, "ground_state": {"method": "r²SCAN+rVV10", "program": "dft", "energy_above_hull_meV_per_atom": 185}, "notes_on_the_results": {"notes": ["By their coarse meshes of k-points, the list's energies can be several meV off.", "The crystal's relaxation moved far from the starting structure.", "Its volume ends 6% smaller than in the measured structure from which it began. The calculation leaves out thermal and zero-point expansion.", "The magnetic order is undecided, since the lowest states are too close to rank with confidence. One of them has opposed spins and no net moment, and the values are for another. The spins lie 7.1 Å or more apart and hardly couple, so they would be paramagnetic at all but the lowest temperatures.", "No state is clearly lower than this one, of those found from seven collinear starts. The list's distances and energies, per Co, are from rougher runs with fewer k-points, on the structure relaxed from parallel spins. With the full k-points, and relaxed only where that promised a gain, the best other state lies 0.1 meV per Co lower. That is so slight that parallel spins are shown by convention. In the rougher runs, an opposed order at +0.1 meV per Co has a gap in r²SCAN+rVV10 that is 0.11 eV wider than parallel spins'. The list leaves out further states, from +0.1 up."]}}